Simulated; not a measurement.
{"formula": "Mg3NiPd2In3", "space_group": "P-62m", "property": "relaxed structure and formation energy", "method": {"name": "r²SCAN", "program": "dft", "known_error": "On alloys and other crystals with few anions or none in our tests, it missed measured formation enthalpies by 0.05 eV per atom and volumes by 1.5% on average. Its competing phases and elements may have used any of our builds. Put on one zero, their energies agreed within 0.13 meV per atom in nine of ten, but about one magnetic run in fifty ended in another state."}, "notes": ["A learned potential took the relaxation's first steps, and DFT finished it. No distortion of lower symmetry was looked for, except any that an order of spins or orbitals brings, so the crystal may be unstable against one.", "The hull is built from a list of measured and predicted phases of these elements, in the same method. Most of those were relaxed by a learned potential and then loosely by DFT, which in a few left the potential's cell as it was.", "In our tests the cohesive energies of 22 transition metals missed by 0.4 eV per atom on average, and a compound carries its elements' errors in proportion.", "The states at the Fermi level are averaged over about 0.1 eV.", "Our list of phases has no other structure of this formula, so none was compared."], "values": {"formation_energy_eV_per_atom": -0.424, "energy_above_hull_meV_per_atom": 13, "cohesive_energy_eV_per_atom": 3.22, "band_gap_eV": 0.0, "states_at_fermi_level_per_eV_per_atom": 0.35, "unenhanced_sommerfeld_coefficient_mJ_per_K2_per_mol_of_atoms": 0.82, "density_g_per_cm3": 7.06, "volume_Å3_per_atom": 18.0, "magnetic_order": "none", "dimensions_of_bonding": 3, "is_polar": false, "nearest_neighbours_Å": {"Ni–In": 2.62, "Pd–In": 2.79, "Mg–Pd": 2.85}, "neighbours": {"Mg": "4 Pd at 2.85 Å, 1 Ni at 2.97 Å, 6 In (2 at 3.03 and 4 at 3.10 Å) and 2 Mg at 3.26 Å", "Ni": "6 In at 2.62 Å and 3 Mg at 2.97 Å", "Pd": "3 In at 2.79 Å, 6 Mg at 2.85 Å and 2 Pd at 3.26 Å", "In": "2 Ni at 2.62 Å, 2 Pd at 2.79 Å, 6 Mg (2 at 3.03 and 4 at 3.10 Å) and 2 In at 3.26 Å"}, "shortest_distances_of_other_pairs_Å": {"Ni–Ni": 3.26}, "lowest_mixture_of_other_formulas": [{"formula": "Mg2PdIn", "space_group": "P4/mmm", "share_of_atoms": 0.518, "formation_energy_eV_per_atom": -0.461, "structure_is_from": "Alexandria"}, {"formula": "Ni2In3", "space_group": "P-3m1", "share_of_atoms": 0.278, "formation_energy_eV_per_atom": -0.223, "structure_is_from": "the Materials Project"}, {"formula": "MgPd", "space_group": "Pm-3m", "share_of_atoms": 0.111, "formation_energy_eV_per_atom": -0.717, "structure_is_from": "the Materials Project"}, {"formula": "MgPd2In2", "space_group": "P-3m1", "share_of_atoms": 0.093, "formation_energy_eV_per_atom": -0.617, "structure_is_from": "Alexandria"}], "energy_above_that_mixture_meV_per_atom": 13}, "structure": {"cell": {"a": 7.578, "c": 3.258}, "sites": [["Mg", "3f", 0.3914, 0, 0], ["Ni", "1a", 0, 0, 0], ["Pd", "2d", "1/3", "2/3", 0.5], ["In", "3g", 0.7288, 0, 0.5]], "relaxed_in": "r²SCAN", "before_relaxation": {"source": "a calculated one from the Alexandria database", "space_group": "P-62m", "cell": {"a": 7.648, "c": 3.302}, "sites": [["Mg", "3f", 0.391, 0, 0], ["Ni", "1a", 0, 0, 0], ["Pd", "2d", "1/3", "2/3", 0.5], ["In", "3g", 0.7282, 0, 0.5]]}}, "notes_on_the_results": {"notes": ["The formation energy is relative to hcp Mg, ferromagnetic fcc Ni, fcc Pd (ferromagnetic in r²SCAN, unlike the real metal; the moments lower that metal by about 10 meV per Pd atom) and tetragonal In.", "No lower state came from starting with parallel or opposed spins."]}, "run_times": {"relaxation_and_ground_state": ["The learned potential PET-OMat, first guess at the structure, which DFT may not use (9 atoms): 7 s on 4 vCPUs (AMD EPYC).", "r²SCAN single point, 10 runs: from 11 s (9 atoms, 275 k-points, light settings) to 45 s (18 atoms, 150 k-points, spin-polarised, light settings) on 4 vCPUs (AMD EPYC), summing to 3.0 min.", "r²SCAN single point, 2 runs (18 atoms, spin-polarised, light settings): 31 s (198 k-points) and 37 s (216 k-points) on 16 vCPUs (AMD EPYC).", "r²SCAN relaxation (9 atoms, 275 k-points, 6 steps): 22 s on 4 vCPUs (AMD EPYC).", "r²SCAN relaxation (9 atoms, 735 k-points, 5 steps): 17 s on 16 vCPUs (AMD EPYC).", "r²SCAN single point with band energies (9 atoms, 324 k-points, bands at 144 k-points): 11 s on 16 vCPUs (AMD EPYC).", "Together these used 40 vCPU-minutes."]}}